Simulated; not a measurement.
{"formula": "SrZnSnF6", "space_group": "P312", "property": "piezoelectric response", "method": {"name": "r²SCAN, from the Berry phases and stresses of strained cells, the Born charges and the vibrations at Γ, at 0 K", "program": "dft", "known_error": "In our tests of r²SCAN on three crystals like wurtzite, d₃₃ was 2 to 20% from the measured one, and a soft crystal's coefficients, or those whose electrons' and atoms' parts largely cancel, can be much further off."}, "notes": ["The values leave out spin–orbit coupling.", "The remaining notes are on the crystal's structure and ground state.", "The gap of a halide in r²SCAN is typically 25 to 35% too narrow, by our tests."], "structure": {"cell": {"a": 5.808, "c": 4.974}, "sites": [["Sr", "1a", 0, 0, 0], ["Zn", "1c", "1/3", "2/3", 0], ["Sn", "1f", "2/3", "1/3", 0.5], ["F", "6l", 0.0329, 0.3791, 0.2282]], "relaxed_in": "r²SCAN", "starting_structure": "a calculated one from the Alexandria database"}, "values": {"largest_longitudinal_e_C_per_m2": null, "largest_longitudinal_d_pC_per_N": null, "largest_shear_d_pC_per_N": null, "size_of_hydrostatic_d_pC_per_N": null, "largest_longitudinal_g_mV_m_per_N": null, "largest_thickness_coupling_k2_percent": null, "largest_shear_thickness_coupling_k2_percent": null, "largest_clamped_film_e31f_C_per_m2": null, "largest_harvesting_figure_GPa": null, "e_C_per_m2": null, "d_pC_per_N": null}, "ground_state": {"method": "r²SCAN", "program": "dft", "energy_above_hull_meV_per_atom": 151, "magnetic_order": "none"}, "notes_on_the_results": {"notes": ["No reliable coefficients were found. A vibration at Γ is imaginary, at 79i cm⁻¹, so in r²SCAN the crystal would distort, unless zero-point motion or heat holds it. The response to a strain is given only at a minimum. That vibration's kinetic energy is 70% F and 22% Sr. Moving the atoms along the vibration at 79i cm⁻¹ would lower the space group to P3."]}, "run_times": {"this_property": ["r²SCAN DFPT Γ-point phonons, permittivity and Born charges with their ground state (9 atoms, 80 k-points, further k-points of its own for the field's response): 13 s on 16 vCPUs (Intel Xeon)."]}}